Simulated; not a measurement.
{"formula": "C12H15NOS", "space_group": "P-1", "property": "Bader charges", "method": {"name": "r²SCAN+rVV10, with Bader's analysis of the density", "program": "our DFT code", "known_error": "In our tests on over 100 crystals, our DFT code's and VASP's mean charges of an element differed by 0.01 e in the median, and by about 0.3 e at most, in perchlorates, where our DFT code's match a calculation with all the electrons."}, "notes": ["Sites are numbered by element in the order of the structure's list, and are given only where an element's atoms differ by 0.05 e or more.", "A Bader charge is not an oxidation state: in a salt it's usually smaller, and in an alloy it also counts how the atoms share the space.", "Our own script averages the atoms' charges, and gives any maximum of the density on a bond between two like atoms of a non-metal or metalloid to those atoms.", "The remaining notes are on the crystal's structure and ground state.", "In a crystal of molecules, the gap in r²SCAN+rVV10 was typically 35 to 45% narrower than by G₀W₀ in our tests."], "structure": {"cell": {"a": 7.769, "b": 7.655, "c": 10.144, "alpha": 111.36, "beta": 107.07, "gamma": 92.82}, "sites": [["C", "2i", 0.0096, 0.2702, 0.0354], ["C", "2i", 0.12, 0.155, 0.9634], ["C", "2i", 0.1532, 0.6913, 0.0408], ["C", "2i", 0.2358, 0.6912, 0.6283], ["C", "2i", 0.261, 0.5714, 0.9547], ["C", "2i", 0.2938, 0.1283, 0.064], ["C", "2i", 0.2864, 0.1811, 0.6212], ["C", "2i", 0.2842, 0.2113, 0.4937], ["C", "2i", 0.3847, 0.7252, 0.419], ["C", "2i", 0.3824, 0.7582, 0.2905], ["C", "2i", 0.4474, 0.2596, 0.4747], ["C", "2i", 0.4526, 0.1968, 0.7283], ["H", "2i", 0.0551, 0.3327, 0.157], ["H", "2i", 0.1073, 0.6647, 0.6466], ["H", "2i", 0.1218, 0.8329, 0.2372], ["H", "2i", 0.1554, 0.1954, 0.4076], ["H", "2i", 0.1606, 0.1412, 0.637], ["H", "2i", 0.1686, 0.4671, 0.8476], ["H", "2i", 0.2667, 0.0842, 0.148], ["H", "2i", 0.3054, 0.8357, 0.7047], ["H", "2i", 0.3176, 0.5849, 0.6461], ["H", "2i", 0.3447, 0.4981, 0.0166], ["H", "2i", 0.3558, 0.0219, -0.0031], ["H", "2i", 0.3525, 0.6589, 0.9299], ["H", "2i", 0.39, 0.2637, 0.1248], ["H", "2i", 0.4439, 0.2864, 0.3766], ["H", "2i", 0.4542, 0.1664, 0.8249], ["O", "2i", 0.0828, 0.0798, 0.8239], ["N", "2i", 0.2129, 0.7601, 0.192], ["S", "2i", 0.1728, 0.6683, 0.4368]], "relaxed_in": "r²SCAN+rVV10", "starting_structure": "a measured one from the Crystallography Open Database"}, "values": {"mean_charges_e": {"C": 0.11, "H": 0.08, "O": -1.22, "N": -1.37, "S": 0.08}, "charges_of_unlike_sites_e": {"C1": -0.03, "C2": 0.91, "C3": 0.5, "C4": -0.15, "C5": -0.02, "C6": -0.06, "C7": -0.03, "C8": -0.04, "C9": -0.18, "C10": 0.41, "C11": -0.02, "C12": -0.03, "H1": 0.05, "H2": 0.07, "H3": 0.51, "H4": 0.06, "H5": 0.1, "H6": 0.07, "H7": 0.05, "H8": 0.07, "H9": 0.06, "H10": 0.03, "H11": 0.02, "H12": 0.03, "H13": 0.02, "H14": 0.05, "H15": 0.05}, "mean_basin_volumes_Å3": {"C": 9.8, "H": 6.1, "O": 17.3, "N": 12.5, "S": 25.1}}, "ground_state": {"method": "r²SCAN+rVV10", "program": "our DFT code", "energy_above_hull_meV_per_atom": 148, "magnetic_order": "none"}, "notes_on_the_results": {"notes": ["The remaining notes are on the crystal's structure and ground state.", "Its volume ends 5% smaller than in the measured structure from which it began. The calculation leaves out thermal and zero-point expansion."]}, "run_times": {"this_property": ["Our DFT code, r²SCAN+rVV10 single point with Bader charges (60 atoms, 84 k-points): 23 s on 16 vCPUs (AMD EPYC)."]}}